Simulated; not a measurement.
{"formula": "ErTmGeI2", "space_group": "R3m", "property": "one free layer's structure and bands, and the energy to peel it off the crystal", "method": {"name": "r²SCAN+rVV10, with HSE06 for the gap that is marked so", "program": "our DFT code", "known_error": "In our tests its exfoliation energies lay within the wide scatter of measurements for three crystals and 35% under the one measurement for a fourth, the gaps of 11 monolayers were on average a fifth narrower than tunnelling spectra give on a substrate (which itself narrows them), and the ionisation energies of three dichalcogenides were within 0.15 eV of the usual values on a substrate, so that with the narrow gaps their affinities came out 0.4 to 0.6 eV too large, while wide-gap BN's ionisation energy was 1.5 eV too small. Those tests were all without HSE06."}, "notes": ["The layer is polar, so its ionisation energies and affinities are for its lower face and then its upper one, by the heights in its structure.", "The layer's values leave out spin–orbit coupling, which can narrow a gap by several tenths of an eV, and move its edges, where they have I states.", "The shortest contact between the crystal's layers is I–I.", "The layer was relaxed with about 14 Å of vacuum between its images, keeping its symmetry, and wasn't tested for distortions or unstable vibrations. Its cell is converged to about 0.3% by its stress, with any steps made between relaxations in fixed cells.", "The space group and the ground state are the bulk crystal's, as are the sizes of the errors in the later notes, though their warnings about the method hold for the layer too.", "The remaining notes are on the crystal's structure and ground state.", "Er and Tm are calculated as trivalent, with their 4f electrons held in the core, so those moments and levels are left out. Their PAW files are pslibrary's, regenerated with an added f projector that was set by agreement with VASP.", "Tm's empty 4f level may really lie below the conduction band, and narrow the gap. Tm is really divalent in salts such as its diiodide, but is held trivalent here. So this crystal may really lie above a mixture that holds Tm²⁺.", "With spin–orbit coupling a gap in r²SCAN+rVV10 is usually too narrow, so it needn't be nearer the real one than the gap without.", "The ground state's values with spin–orbit coupling are our DFT code's without it, plus the changes that VASP finds in r²SCAN, since our DFT code can't add it with our PAW files that hold 4f electrons in the core."], "caution": "Some of these results are doubtful; see the notes after them.", "values": {"exfoliation_energy_meV_per_Å2": 14.4, "exfoliation_energy_meV_per_atom": 43, "layer_band_gap_eV": 0.39, "layer_gap_is_direct": false, "layer_least_direct_gap_eV": 0.82, "layer_valence_top_at": "Γ", "layer_conduction_bottom_at": "M", "layer_band_gap_hse06_eV": 0.57, "layer_ionisation_energy_eV": [4.63, 4.65], "layer_electron_affinity_eV": [4.25, 4.27], "layer_step_in_vacuum_level_eV": 0.02, "layer_magnetic_order_without_4f_moments": "none", "layer_thickness_between_outermost_nuclei_Å": 7.0, "layer_strain_when_freed_percent": 0.0, "layer_spacing_in_the_crystal_Å": 10.45, "shortest_contact_between_layers_Å": 4.21}, "structure": {"free_layer": {"layer_group_in_its_standard_setting": "p3m1", "cell": {"a": 4.156, "b": 4.156, "gamma": 120.0}, "columns": ["element", "x", "y", "height_Å"], "atoms": [["Er", 0.6667, 0.3333, 1.509], ["Tm", 0.3333, 0.6667, -1.523], ["Ge", 0.0, 0.0, -0.015], ["I", 0.6667, 0.3333, -3.498], ["I", 0.3333, 0.6667, 3.498]], "relaxed_in": "r²SCAN+rVV10"}, "bulk_crystal": {"cell": {"a": 4.156, "c": 31.336}, "sites": [["Er", "3a", 0, 0, 0], ["Tm", "3a", 0, 0, 0.2366], ["Ge", "3a", 0, 0, 0.618], ["I", "3a", 0, 0, 0.3967], ["I", "3a", 0, 0, 0.8403]], "relaxed_in": "r²SCAN+rVV10", "starting_structure": "a calculated one from the Open Quantum Materials Database"}}, "ground_state": {"method": "r²SCAN+rVV10", "program": "our DFT code", "energy_above_hull_meV_per_atom": 0, "magnetic_order_without_4f_moments": "none"}, "notes_on_the_results": {"notes": ["Where the edges lie is less sure than the gap, since other valleys may come close.", "In HSE06, by our DFT code, at the same positions and without spin–orbit coupling or a dipole correction, the layer's gap is 0.57 eV, indirect by 0.49 eV. The crystal's gap in HSE06 is 0.52 eV.", "The band edges leave out the 4f levels of Er and Tm, which may really lie in the gap and set the ionisation energy or the affinity.", "The remaining notes are on the crystal's structure and ground state.", "The crystal's relaxation began in space group P1 with 5 atoms in the primitive cell, and ended within 0.03 Å of the higher symmetry of space group R3m.", "The ground state's band edges weren't searched for again with spin–orbit coupling, so its gap with that may be too wide.", "In r²SCAN+rVV10, a gap as narrow as this crystal's is often half the real one, or less."]}, "run_times": {"this_property": ["Our DFT code, r²SCAN+rVV10 single point, 6 runs (5 atoms): from 10 s to 38 s (both of those: 64 k-points, cell with vacuum) on 4 vCPUs (Intel Xeon), summing to 2.9 min.", "Our DFT code, r²SCAN+rVV10 relaxation in a fixed cell (5 atoms, 64 k-points, cell with vacuum, 4 steps): 13 s on 4 vCPUs (Intel Xeon).", "Our DFT code, r²SCAN+rVV10 single point with band energies, 2 runs (5 atoms, 64 k-points, cell with vacuum): 24 s (bands at 71 k-points) and 32 s (bands at 33 k-points) on 4 vCPUs (Intel Xeon).", "Our DFT code, HSE06 single point with band energies, 2 runs (5 atoms): 2.0 min (98 k-points, bands at 1 k-point, cell with vacuum) and 2.0 min (112 k-points, bands at 5 k-points) on 16 vCPUs.", "Together these used 80 vCPU-minutes."]}}